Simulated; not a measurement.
{"material": "amorphous Hf₆₁Al₃₉ oxide", "family": "amorphous high-κ oxides", "design": {"base": "Hf", "second": "Al", "second_percent": 39, "third": null, "third_percent": 0, "fourth": null, "fourth_percent": 0, "nitrogen": 0}, "nominal_atomic_percent": {"Al": 13.9, "Hf": 21.75, "O": 64.35}, "method": "One cell of this glass, which learned potentials quenched from the melt and DFT then relaxed. One cell's values scatter about the glass's. Springs kept the hot anions from pairing. So fast a quench leaves more disorder than a real glass has, and the composition may really crystallise or unmix. VASP then calculated the cells in r²SCAN+rVV10 at one k-point, without spin. A cell counts as relaxed if no force is over 0.15 eV/Å. A learned potential proposes how the ions follow a strain or a field, and directions in which it slides are pinned. That can leave one cell's modulus a fifth too high. The moduli are Voigt's averages, an upper bound. Neighbours are counted within 1.32 times the cation's usual distance to its three nearest anions, and their means are over the cations. The mean bond length averages each kind of bond's median. The formation energy is from the elements' crystals and molecules, whose runs had their own cutoff and k-meshes, with no correction. The electrons' responses are plain r²SCAN's. The spectrum is of independent electrons on a finer mesh, with the empty bands raised by HSE06's shift. Tauc's line is fitted where α is 30,000 to 200,000 per cm, and no gap is given where it ends well below the cells' lowest transitions. The index is at 633 nm, from ε∞ in a finite field, with that spectrum's dispersion.", "check_against_measurements": {"summary": "Against measurements on dense films and bulk glasses of oxides and oxynitrides, this method's mean error, and its root-mean-square error in a change, were: density 1% low and 5% (45 cases); Young's modulus 18% low and 21% (29 cases); index 1% high and 3% (34 cases); dielectric constant κ 3% low and 37% (76 cases); Tauc gap 13% low and 23% (31 cases, and 1 with no value). Over amorphous materials of all sorts, they were 1% high and 2% for 50 bond lengths, and 1% high and 13% for 53 coordination numbers. No formation energy or thermal conductivity was compared.", "properties": {"density": {"bar": "met", "least_change_taken_as_resolved": "12%"}, "Young's modulus": {"bar": "missed, with an error in a change of 21% (23% among films), against a bar of 11% and 64% for predicting no change", "least_change_taken_as_resolved": "26%"}, "refractive index": {"bar": "missed, with an error in a change of 4.1% among films, against a bar of 3.5% and 19% for predicting no change", "least_change_taken_as_resolved": "7%"}, "dielectric constant κ": {"bar": "missed, with an error in a change of 37% (45% among films), against a bar of 15% and 90% for predicting no change", "least_change_taken_as_resolved": "57%"}, "Tauc gap": {"bar": "missed, with an error in a change of 23%, against a bar of 9% and 39% for predicting no change", "least_change_taken_as_resolved": "26%"}, "mean bond length": {"bar": "missed, with an error in a change of 2.7% among films, against a bar of 2% and 22% for predicting no change", "least_change_taken_as_resolved": "4%"}, "mean coordination number": {"bar": "missed, with an error in a change of 13% (15% among films), against a bar of 10% and 69% for predicting no change", "least_change_taken_as_resolved": "17%"}}}, "atoms_in_the_cell": {"Al": 14, "Hf": 22, "O": 65}, "density_g_per_cm3": 7.768, "youngs_modulus_gpa": 161.269, "mean_coordination": 5.778, "mean_bond_length_angstrom": 2.023, "formation_energy_ev_per_atom": -3.558, "static_dielectric_constant": 16.216, "refractive_index": 1.983, "tauc_gap_ev": 5.688, "bulk_modulus_gpa": 135.116, "shear_modulus_gpa": 61.975, "electronic_dielectric_constant": 3.835, "hse06_gap_between_levels_at_gamma_ev": 5.604, "failures": [], "structure_from_the_learned_potential": {"cubic_cell_side_angstrom": 10.468, "positions_angstrom": {"Al": [[10.24, 10.235, 2.114], [8.948, 7.279, 0.594], [0.053, 2.947, 3.254], [0.952, 0.66, 4.761], [7.181, 2.238, 8.263], [6.97, 4.593, 10.313], [7.604, 7.583, 7.306], [3.775, 0.432, 6.497], [2.591, 9.324, 3.044], [2.783, 3.201, 5.546], [9.765, 1.972, 10.227], [1.459, 3.956, 8.455], [10.139, 2.712, 5.998], [2.698, 5.924, 6.183]], "Hf": [[1.517, 7.754, 0.701], [0.975, 7.539, 4.555], [9.166, 4.977, 8.496], [5.285, 0.117, 3.168], [4.248, 8.133, 8.808], [7.291, 10.091, 10.141], [0.527, 7.679, 8.163], [4.278, 2.071, 9.605], [4.931, 8.288, 5.506], [8.045, 8.0, 3.982], [5.468, 7.783, 1.46], [3.918, 5.187, 10.319], [8.552, 4.965, 4.676], [7.783, 1.813, 2.219], [5.862, 4.725, 2.753], [3.237, 2.385, 2.513], [8.664, 10.326, 7.059], [6.091, 2.194, 5.318], [2.789, 5.461, 2.853], [1.257, 0.699, 8.064], [10.461, 4.778, 1.174], [5.76, 5.405, 7.206]], "O": [[7.902, 8.809, 5.891], [1.532, 3.532, 2.285], [3.763, 1.475, 0.865], [6.22, 3.436, 7.116], [4.076, 4.181, 1.68], [2.19, 8.334, 9.209], [2.5, 4.338, 6.875], [6.473, 0.46, 1.469], [3.293, 8.49, 4.568], [3.055, 0.603, 3.435], [9.99, 4.733, 3.148], [6.979, 3.559, 1.505], [7.509, 8.242, 0.864], [0.051, 9.56, 7.629], [5.922, 5.82, 0.752], [3.978, 9.213, 7.123], [1.007, 9.464, 4.139], [6.11, 8.601, 3.62], [7.136, 5.684, 8.662], [7.993, 3.401, 9.332], [3.52, 3.91, 4.095], [8.715, 5.543, 0.144], [5.181, 2.188, 3.25], [1.661, 7.336, 6.49], [6.683, 3.979, 4.473], [9.59, 6.86, 4.767], [5.482, 9.005, 10.093], [0.78, 1.091, 9.895], [7.252, 6.183, 5.998], [0.165, 1.143, 3.15], [0.02, 3.683, 9.733], [0.732, 2.578, 7.515], [7.808, 9.052, 8.467], [5.371, 3.839, 9.706], [2.057, 7.44, 2.732], [0.754, 5.623, 8.502], [4.167, 9.225, 2.092], [2.085, 0.471, 6.099], [10.001, 0.919, 5.933], [1.187, 2.66, 4.872], [9.546, 2.842, 1.473], [2.853, 3.624, 9.475], [10.211, 8.038, 10.046], [8.972, 0.511, 0.93], [4.144, 6.08, 8.481], [4.138, 2.17, 6.029], [9.188, 6.903, 7.712], [7.323, 1.315, 6.698], [9.301, 4.205, 6.602], [4.617, 6.371, 2.912], [10.289, 6.814, 1.646], [6.093, 1.178, 9.227], [7.448, 6.126, 3.205], [5.145, 0.022, 5.28], [1.854, 5.703, 4.621], [5.826, 7.658, 7.429], [9.119, 2.942, 4.457], [1.331, 9.551, 1.575], [1.926, 5.593, 0.827], [8.662, 1.057, 8.873], [4.381, 6.255, 5.831], [7.21, 1.002, 3.937], [3.289, 0.93, 8.278], [3.759, 7.238, 0.364], [9.136, 9.114, 2.905]]}}, "structure_relaxed_by_dft": {"cubic_cell_side_angstrom": 10.454, "positions_angstrom": {"Al": [[10.236, 10.235, 2.089], [8.94, 7.273, 0.611], [0.053, 2.952, 3.246], [0.937, 0.661, 4.753], [7.181, 2.225, 8.248], [6.961, 4.59, 10.303], [7.585, 7.569, 7.291], [3.768, 0.428, 6.481], [2.593, 9.311, 3.047], [2.774, 3.192, 5.54], [9.737, 1.975, 10.209], [1.453, 3.943, 8.445], [10.109, 2.704, 5.987], [2.696, 5.922, 6.194]], "Hf": [[1.526, 7.751, 0.7], [0.983, 7.532, 4.552], [9.147, 4.976, 8.484], [5.277, 0.124, 3.151], [4.24, 8.128, 8.793], [7.275, 10.083, 10.127], [0.522, 7.669, 8.161], [4.278, 2.073, 9.587], [4.935, 8.272, 5.493], [8.039, 7.991, 3.952], [5.461, 7.764, 1.462], [3.906, 5.183, 10.305], [8.539, 4.963, 4.668], [7.776, 1.821, 2.24], [5.843, 4.698, 2.758], [3.233, 2.388, 2.501], [8.643, 10.294, 7.042], [6.087, 2.187, 5.316], [2.784, 5.46, 2.857], [1.262, 0.686, 8.059], [0.002, 4.771, 1.167], [5.743, 5.39, 7.204]], "O": [[7.881, 8.789, 5.871], [1.53, 3.533, 2.274], [3.806, 1.47, 0.872], [6.224, 3.419, 7.115], [4.068, 4.176, 1.677], [2.181, 8.349, 9.19], [2.494, 4.328, 6.872], [6.478, 0.461, 1.473], [3.284, 8.464, 4.562], [3.069, 0.608, 3.427], [9.986, 4.735, 3.149], [6.973, 3.562, 1.497], [7.499, 8.226, 0.892], [0.043, 9.545, 7.607], [5.902, 5.811, 0.746], [3.964, 9.199, 7.103], [1.014, 9.458, 4.145], [6.096, 8.591, 3.617], [7.121, 5.67, 8.655], [7.989, 3.386, 9.329], [3.519, 3.899, 4.086], [8.698, 5.539, 0.147], [5.195, 2.205, 3.236], [1.651, 7.325, 6.491], [6.676, 3.974, 4.475], [9.572, 6.857, 4.76], [5.483, 8.987, 10.082], [0.775, 1.097, 9.884], [7.232, 6.172, 5.997], [0.172, 1.149, 3.138], [0.016, 3.68, 9.72], [0.724, 2.569, 7.505], [7.785, 9.03, 8.456], [5.366, 3.837, 9.691], [2.055, 7.432, 2.726], [0.752, 5.614, 8.497], [4.161, 9.208, 2.089], [2.077, 0.492, 6.084], [9.973, 0.915, 5.913], [1.17, 2.67, 4.865], [9.533, 2.841, 1.477], [2.846, 3.611, 9.466], [10.195, 8.034, 10.041], [8.962, 0.516, 0.925], [4.123, 6.074, 8.463], [4.133, 2.171, 6.022], [9.168, 6.894, 7.704], [7.313, 1.301, 6.689], [9.284, 4.198, 6.587], [4.613, 6.358, 2.91], [10.292, 6.798, 1.643], [6.087, 1.175, 9.22], [7.433, 6.117, 3.201], [5.131, 0.026, 5.27], [1.862, 5.699, 4.628], [5.808, 7.643, 7.421], [9.087, 2.931, 4.435], [1.344, 9.547, 1.577], [1.934, 5.59, 0.82], [8.645, 1.047, 8.856], [4.375, 6.242, 5.826], [7.198, 0.978, 3.942], [3.293, 0.922, 8.266], [3.749, 7.232, 0.355], [9.157, 9.098, 2.886]]}}, "run_times": ["melt and quench on the learned potential PET-MAD-S 1.6 (with VASP's single points, to correct its pressure), 6 runs (101 atoms): 4,702 to 8,519 s each on 4 vCPUs (AMD EPYC).", "r²SCAN+rVV10 relaxation in VASP, 6 runs (101 atoms): 289 to 581 s each on 16 vCPUs (AMD EPYC).", "r²SCAN response to a field in VASP, 4 runs (101 atoms): 656 to 2,003 s each on 16 vCPUs (AMD EPYC, Intel Xeon).", "r²SCAN+rVV10 force constants in VASP, 4 runs (101 atoms): 492 to 885 s each on 16 vCPUs (AMD EPYC).", "r²SCAN+rVV10 elastic constants in VASP, 6 runs (101 atoms): 798 to 1,071 s each on 16 vCPUs (AMD EPYC, Intel Xeon).", "HSE06 levels in VASP, 4 runs (101 atoms): 129 to 172 s each on 16 vCPUs (AMD EPYC, Intel Xeon).", "r²SCAN optical spectrum in VASP, 4 runs (101 atoms): 443 to 712 s each on 16 vCPUs (AMD EPYC, Intel Xeon)."]}